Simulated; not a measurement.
{"formula": "Tl2PaTe3", "space_group": "C2/m", "property": "Bader charges", "method": {"name": "r²SCAN+rVV10, with Bader's analysis of the density", "program": "our DFT code", "known_error": "In our tests on over 100 crystals, our DFT code's and VASP's mean charges of an element differed by 0.01 e in the median, and by about 0.3 e at most, in perchlorates, where our DFT code's match a calculation with all the electrons."}, "notes": ["Sites are numbered by element in the order of the structure's list, and are given only where an element's atoms differ by 0.05 e or more.", "A Bader charge is not an oxidation state: in a salt it's usually smaller, and in an alloy it also counts how the atoms share the space.", "Our own script averages the atoms' charges, and gives any maximum of the density on a bond between two like atoms of a non-metal or metalloid to those atoms.", "The values leave out spin–orbit coupling.", "The remaining notes are on the crystal's structure and ground state.", "Few compounds of Pa have been made, so a missing competing phase is likelier than usual.", "A partly filled 5f shell has several states in r²SCAN, and a calculation can end in one that is up to 0.1 eV per atom above the lowest, with another gap and another ranking of the magnetic orders.", "The ground state leaves out spin–orbit coupling, which may narrow or close its gap.", "With moments on an open 5f shell, the gap in r²SCAN+rVV10 was typically one to two thirds of HSE06's in our tests, both without spin–orbit coupling, which may narrow them.", "r²SCAN+rVV10 can choose the wrong magnetic order, or give one to a crystal that really has none."], "caution": "Some of these results are doubtful; see the notes after them.", "values": {"mean_charges_e": null}, "structure": {"cell": {"a": 8.003, "b": 13.65, "c": 8.353, "beta": 107.88}, "sites": [["Tl", "2a", 0, 0, 0], ["Tl", "2d", 0, 0.5, 0.5], ["Tl", "4g", 0, 0.3458, 0], ["Pa", "4h", 0, 0.1691, 0.5], ["Te", "4i", 0.21, 0, 0.7134], ["Te", "8j", 0.2414, 0.1812, 0.2712]], "relaxed_in": "r²SCAN+rVV10", "starting_structure": "a calculated one from the Alexandria database"}, "ground_state": {"method": "r²SCAN+rVV10", "program": "our DFT code", "energy_above_hull_meV_per_atom": 0, "magnetic_order": "antiferromagnetic"}, "notes_on_the_results": {"notes": ["A run for this analysis departs from the ground state's: a moment differs by 2.08 μB. So one of the two isn't converged, or they are in different states. For that reason its figures, which follow, don't count as the crystal's values.", "Bader charges, in e, as each element's mean: Tl +0.46, Pa +1.86 and Te −0.93.", "Where an element's atoms differ, their charges by site are: Tl1 +0.48, Tl2 +0.41 and Tl3 +0.48.", "The atoms' regions have mean volumes, in Å³, of: Tl 32.3, Pa 24.0 and Te 42.8.", "The remaining notes are on the crystal's structure and ground state.", "The ground state's moments on protactinium are the spins alone, without the orbital moments that spin–orbit coupling brings. The real moments on protactinium, and their order, may be quite different, or they may vanish."]}, "run_times": {"this_property": ["Our DFT code, r²SCAN+rVV10 single point with Bader charges (12 atoms, 100 k-points, spin-polarised): 3.2 min on 16 vCPUs (Intel Xeon)."]}}